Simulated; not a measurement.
{"formula": "Ba8PdIn2", "space_group": "C2/m", "property": "electric field gradients and quadrupole couplings", "method": {"name": "r²SCAN", "program": "our DFT code", "known_error": "These runs use our DFT code's usual PAW data, as the ground state did."}, "notes": ["The gradients are for atoms at rest. Vzz is the tensor's principal value of largest size. A coupling is the size of eQVzz/h, for the isotope's tabulated quadrupole moment Q (Stone, IAEA, INDC(NDS)-0833, 2021). A site's number counts its element's sites in the structure's order.", "Spin–orbit coupling is left out, which can move the gradients at and beside In. In our tests it moved some heavy elements' by next to nothing, and Bi's in Bi₂Se₃ by over half.", "The gradients are those of the magnetic state, whose order, uneven filling of the orbitals or slight distortion can give a site a gradient or an asymmetry that the structure's symmetry forbids. Where it makes a site's atoms differ, the largest is given. An NQR line leaves out the hyperfine field of that order, which would split it."], "caution": "Some of these results are doubtful; see the notes after them.", "values": {"sites": {"Ba1": {"Vzz_1e21_V_per_m2": 7.12, "asymmetry": 0.82, "isotope": "137Ba", "quadrupole_coupling_size_MHz": 40.7, "highest_NQR_line_MHz": 22.5}, "Ba2": {"Vzz_1e21_V_per_m2": -4.16, "asymmetry": 0.47, "isotope": "137Ba", "quadrupole_coupling_size_MHz": 23.7, "highest_NQR_line_MHz": 12.3}, "Ba3": {"Vzz_1e21_V_per_m2": -2.57, "asymmetry": 0.84, "isotope": "137Ba", "quadrupole_coupling_size_MHz": 14.7, "highest_NQR_line_MHz": 8.16}, "Ba4": {"Vzz_1e21_V_per_m2": -5.81, "asymmetry": 0.54, "isotope": "137Ba", "quadrupole_coupling_size_MHz": 33.2, "highest_NQR_line_MHz": 17.4}, "Pd": {"Vzz_1e21_V_per_m2": -0.88, "asymmetry": 0.28, "isotope": "105Pd", "quadrupole_coupling_size_MHz": 14.1, "highest_NQR_line_MHz": 4.16}, "In": {"Vzz_1e21_V_per_m2": 5.74, "asymmetry": 0.99, "isotope": "115In", "quadrupole_coupling_size_MHz": 107, "highest_NQR_line_MHz": 16.4}}}, "structure": {"cell": {"a": 21.184, "b": 5.966, "c": 8.112, "beta": 107.53}, "sites": [["Ba", "4i", 0.0956, 0, 0.4148], ["Ba", "4i", 0.1531, 0, 0.9507], ["Ba", "4i", 0.2883, 0, 0.7072], ["Ba", "4i", 0.4723, 0, 0.2022], ["Pd", "2a", 0, 0, 0], ["In", "4i", 0.3172, 0, 0.2935]], "relaxed_in": "r²SCAN", "starting_structure": "a calculated one from the Alexandria database"}, "ground_state": {"method": "r²SCAN", "program": "our DFT code", "energy_above_hull_meV_per_atom": 42, "magnetic_order": "antiferromagnetic"}, "notes_on_the_results": {"notes": ["By Löwdin's projections in our DFT code, In's p orbital along the axis of Vzz holds 0.79 electrons, and the two across it 0.83 each on average. These counts move charge from anions to cations, so they compare only between sites with like neighbours, and to about 0.03 electron. In our tests an imbalance of under 0.2 electron followed the gradient poorly.", "The gradient at Pd is what is left of large parts that cancel. In our repeats of gradients over 0.3 × 10²¹ V/m² that passed our other checks, our DFT code's and VASP's sizes differed by over a quarter at 3 of 36 sites of Pd.", "At Ba1, Ba2, Ba3, Ba4 and Pd, a coarser mesh of k-points may change the gradient by up to a quarter, or by 0.04 × 10²¹ V/m² where it is small.", "Where the asymmetry is near 1, Vzz's sign and axis say little.", "The remaining notes are on the crystal's structure and ground state.", "DFT often gives a metal weak moments that the real one lacks, so this one's may not be real."]}, "run_times": {"this_property": ["Our DFT code, r²SCAN single point with electric field gradients (11 atoms, 432 k-points, spin-polarised): 5.8 min on 16 vCPUs (Intel Xeon).", "Our DFT code, r²SCAN single point with electric field gradients on a coarser k-mesh as a check (11 atoms, 200 k-points, spin-polarised): 2.4 min on 16 vCPUs (Intel Xeon).", "Our DFT code, r²SCAN single point, 2 runs (11 atoms, 200 k-points, spin-polarised): 3.6 to 4.3 min each on 16 vCPUs (AMD EPYC).", "Together these used 4.3 vCPU-hours."]}}